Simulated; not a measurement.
{"formula": "Sr12Bi4PN3", "space_group": "Im-3m", "property": "infrared spectrum", "method": {"name": "r²SCAN+rVV10, from the harmonic vibrations at Γ and the Born charges, with the response to a field in r²SCAN", "program": "dft", "known_error": "In our tests of r²SCAN on 200 measured infrared and Raman lines of 41 crystals, half of the frequencies were within 1.6% and nine in ten within 7%, soft ones worst, but no intensity was compared with a measurement."}, "notes": ["Only a few kinds of bond are examined in naming a mode's motion, so it may also stretch others.", "The lines are at their harmonic, transverse frequencies, and a negative one is imaginary. Stability away from Γ wasn't calculated. Intensities are areas, averaged over directions and for a mole of the formula as it's written. A relative one has the largest as 100, and is null where symmetry forbids the line. Only the main shares of the kinetic energy are given.", "The remaining notes are on the crystal's structure and ground state.", "The ground state's two gaps alone don't show whether spin–orbit coupling has inverted the bands.", "Without spin–orbit coupling, the gap in r²SCAN+rVV10 of a compound of Pb, Bi or Po can be far wider than the real one, as it is in PbTe and Bi₂Te₃.", "With spin–orbit coupling a gap in r²SCAN+rVV10 is usually too narrow, unless the bands are inverted, so it needn't be nearer the real one than the gap without."], "caution": "Some of these results are doubtful; see the notes after them.", "values": {"infrared_active_lines": 8, "strongest_line_cm-1": 200, "its_intensity_km_per_mol": 9022, "total_intensity_km_per_mol": 17507, "highest_polar_longitudinal_frequency_cm-1": 430, "lines": [{"frequency_cm-1": -18, "symmetry": "T1g", "relative_intensity": null, "raman_active": false, "kinetic_energy": "Sr 100%"}, {"frequency_cm-1": 52, "symmetry": "Eu", "relative_intensity": null, "raman_active": false, "kinetic_energy": "Bi 100%"}, {"frequency_cm-1": 55, "symmetry": "A2u", "relative_intensity": null, "raman_active": false, "kinetic_energy": "Bi 100%"}, {"frequency_cm-1": 59, "symmetry": "T2u", "relative_intensity": null, "raman_active": false, "kinetic_energy": "Bi 99%"}, {"frequency_cm-1": 59, "symmetry": "T1u", "relative_intensity": 17, "raman_active": false, "kinetic_energy": "Bi 72%, Sr 28%"}, {"frequency_cm-1": 61, "symmetry": "T1u", "relative_intensity": 9, "raman_active": false, "kinetic_energy": "Bi 81%, Sr 19%"}, {"frequency_cm-1": 69, "symmetry": "T2u", "relative_intensity": null, "raman_active": false, "kinetic_energy": "Sr 100%"}, {"frequency_cm-1": 71, "symmetry": "T1u", "relative_intensity": 0, "raman_active": false, "kinetic_energy": "Sr 94%"}, {"frequency_cm-1": 73, "symmetry": "T2g", "relative_intensity": null, "raman_active": true, "kinetic_energy": "Sr 100%"}, {"frequency_cm-1": 84, "symmetry": "T2u", "relative_intensity": null, "raman_active": false, "kinetic_energy": "Sr 100%"}, {"frequency_cm-1": 90, "symmetry": "T1g", "relative_intensity": null, "raman_active": false, "kinetic_energy": "Sr 100%"}, {"frequency_cm-1": 99, "symmetry": "A2g", "relative_intensity": null, "raman_active": false, "kinetic_energy": "Sr 100%"}, {"frequency_cm-1": 120, "symmetry": "T1u", "relative_intensity": 6, "raman_active": false, "kinetic_energy": "Sr 87%"}, {"frequency_cm-1": 137, "symmetry": "Eg", "relative_intensity": null, "raman_active": true, "kinetic_energy": "Sr 100%"}, {"frequency_cm-1": 141, "symmetry": "T1u", "relative_intensity": 0, "raman_active": false, "kinetic_energy": "Sr 92%"}, {"frequency_cm-1": 141, "symmetry": "T2g", "relative_intensity": null, "raman_active": true, "kinetic_energy": "Sr 100%"}, {"frequency_cm-1": 200, "symmetry": "T1u", "relative_intensity": 100, "raman_active": false, "kinetic_energy": "N 93%", "motion": "stretches Sr–N"}, {"frequency_cm-1": 208, "symmetry": "Eg", "relative_intensity": null, "raman_active": true, "kinetic_energy": "Sr 100%"}, {"frequency_cm-1": 217, "symmetry": "A1g", "relative_intensity": null, "raman_active": true, "kinetic_energy": "Sr 100%"}, {"frequency_cm-1": 294, "symmetry": "T1u", "relative_intensity": 19, "raman_active": false, "kinetic_energy": "P 79%, Sr 19%"}, {"frequency_cm-1": 317, "symmetry": "T2u", "relative_intensity": null, "raman_active": false, "kinetic_energy": "N 99%", "motion": "stretches Sr–N"}, {"frequency_cm-1": 413, "symmetry": "T1u", "relative_intensity": 41, "raman_active": false, "kinetic_energy": "N 95%", "motion": "stretches Sr–N"}]}, "structure": {"cell": {"a": 10.656}, "sites": [["Sr", "12d", 0.25, 0, 0.5], ["Sr", "12e", 0.2653, 0, 0], ["Bi", "8c", 0.25, 0.25, 0.25], ["P", "2a", 0, 0, 0], ["N", "6b", 0, 0.5, 0.5]], "relaxed_in": "r²SCAN+rVV10", "starting_structure": "a calculated one from the Alexandria database"}, "ground_state": {"method": "r²SCAN+rVV10", "program": "dft", "energy_above_hull_meV_per_atom": 39, "magnetic_order": "none"}, "notes_on_the_results": {"notes": ["By symmetry, the optical modes are A1g + 2Eg + 2T2g, seen in Raman spectra alone; 8T1u, seen in infrared spectra alone; and A2g + A2u + Eu + 2T1g + 4T2u, seen in neither.", "The Born charges, as means over directions and each element's atoms, are 2.55 for Sr, −3.25 for Bi, −4.08 for P and −4.51 for N. A flat surface's strongest phonon polariton, at which the permittivity is −1, lies at 428 cm⁻¹, and most of its motion is that of lines of higher frequency than the one at 200 cm⁻¹.", "The lowest vibration at Γ, at 18i cm⁻¹, is too near zero to tell whether the crystal would distort.", "Spin–orbit coupling may invert the bands, and these values, which leave it out, could then be far off."]}, "run_times": {"this_property": ["r²SCAN+rVV10 finite-difference Γ-point phonons with their ground state (20 atoms, 4×4×4 k-mesh): 1.9 min on 16 vCPUs (AMD EPYC).", "r²SCAN DFPT permittivity and Born charges with their ground state (20 atoms, 4×4×4 k-mesh, 8×8×8 k-mesh for the density and further k-points of its own for the field's response): 4.5 min on 16 vCPUs (AMD EPYC).", "Together these used 1.7 vCPU-hours."]}}